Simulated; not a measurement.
{"property": "migration barrier of a dopant or an impurity", "host": "BeO", "host_structure": "wurtzite", "guest": "Ag", "defect": "interstitial Ag", "charge": 0, "unpaired_electrons": 1, "choice_of_charge": "A rough first look in r²SCAN tried the charges +2, +1 and 0. This one was taken as the lowest of those over part of the gap. It needn't be the stable one at a given Fermi level.", "definition": "The highest point of the lowest path that was found on which the guest can travel without end in at least one direction, counted from the defect's lowest form (a form is a relaxed local minimum), at a fixed charge and spin. As for diffusion in equilibrium, the path needn't pass through that form, though a guest that starts there has to get out of it first. The guest may take a host atom's site while that atom stays beside it (within 3.3 Å for the lowest form, unless the path has a lower one, and about 4.6 Å on the way, or 0.3 Å more in the larger cell). It leaves out the energy to form the defect, and any trapping at others.", "method": "Plane-wave PAW DFT in our DFT code, on the host's r²SCAN lattice, with the supercell fixed and all atoms free. Forms were relaxed from many starts and joined by climbing-image elastic bands, in r²SCAN at 420 eV, in 144 sites with one mean-value k-point. The search then went on from its low forms and hops in 432 sites with the Γ point. In all it took 139 relaxations and 130 bands in r²SCAN. r²SCAN's barrier is from single points on the deciding structures, at 520 eV with one mean-value k-point. HSE06's adds to each of those the change from r²SCAN to HSE06 in the 144-site cell, where both relaxed the forms and the bands. HSE06 had no search of its own. The number of unpaired electrons was held, and a path on which it changes could be lower. There is no zero-point, thermal, spin–orbit or added dispersion term.", "known_errors": "Against measured barriers of interstitials, r²SCAN missed 13 in covalent semiconductors, mostly silicon, by 0.11 eV on average (at worst 0.75 too low); 5 of H, Li and He in TiO₂, SnO₂ and In₂O₃ by 0.42 eV on average (at worst 1.15 too low); and 10 loosely measured ones, most in nitrides, by 0.43 eV on average (at worst 1.15 too low). HSE06 did about as well. None was of a halogen or in HfO₂, ZrO₂ or Al₂O₃, and a measured barrier can include trapping or be along a harder direction. The search can miss a lower form or path. A second one, with other random starts and twice the effort, moved 3 of 97 barriers by over 0.1 eV. VASP, on the same structures, came within 0.02 eV of 18 r²SCAN barriers of closed-shell defects in hosts with a gap, on average, and 0.11 at worst.", "migration_barrier_eV": {"r2SCAN": 1.55, "HSE06": 1.54}, "r2SCAN_barrier_is_for_travel": "within the (0 0 1) plane", "directions": {"about": "These are r²SCAN's as relaxed, and those by extent count from form A. Directions and planes are in the conventional cell, and stand for their equivalents, which together may span more dimensions than one path does. All but the lowest had a lighter search, and so are upper bounds.", "r2SCAN_barriers_by_extent_of_travel_eV": {"within the (0 0 1) plane": 1.55, "in all three dimensions": 1.71}, "if_it_never_rests_on_a_host_site": {"r2SCAN_barrier_eV": 0.88, "from_a_form_whose_r2SCAN_energy_is_eV": 0.67, "which_is": "Ag 0.6 Å from a site of Be, with a displaced Be atom 1.9 Å from it. Nearest to the guest are 1 Be at 1.95 Å, 2 O at 1.99 to 2.12 Å and 1 Be at 2.32 Å."}}, "path": {"about": "Structures and energies here are r²SCAN's as relaxed, before the final single points, and energies count from form A. A letter stands for all of a form's copies by symmetry, and a hop may be taken either way. Up to five of the lowest forms are listed, with those on the path. Other atoms than those named may lie well off their sites. A hop's end can differ from its form's energy, since with few k-points the copies do, and since nearly alike structures count as one form.", "forms": {"A": {"r2SCAN_energy_eV": 0.0, "is": "Ag on a site of Be, with a displaced Be atom 2.1 Å from it. Nearest to the guest are 4 O at 2.02 to 2.28 Å and 1 Be at 2.10 Å."}, "B": {"r2SCAN_energy_eV": 0.26, "is": "Ag on a site of Be, with a displaced Be atom 3.4 Å from it. Nearest to the guest are 4 O at 2.04 to 2.30 Å and 1 Be at 2.14 Å."}, "C": {"r2SCAN_energy_eV": 0.47, "is": "Ag 0.4 Å from a site of Be, with a displaced Be atom 2.2 Å from it. Nearest to the guest are 2 O at 2.00 to 2.02 Å, 1 Be at 2.17 Å, 2 O at 2.22 Å and 1 Be at 2.46 Å."}, "D": {"r2SCAN_energy_eV": 0.6, "is": "Ag 0.5 Å from a site of Be, with a displaced Be atom 2.0 Å from it. Nearest to the guest are 2 O at 2.01 to 2.08 Å, 1 Be at 2.02 Å, 2 O at 2.38 Å and 1 Be at 2.41 Å."}, "E": {"r2SCAN_energy_eV": 0.61, "is": "Ag on a site of Be, with a displaced Be atom 3.6 Å from it. Nearest to the guest are 4 O at 2.06 to 2.13 Å."}, "F": {"r2SCAN_energy_eV": 0.67, "is": "Ag 0.6 Å from a site of Be, with a displaced Be atom 1.9 Å from it. Nearest to the guest are 1 Be at 1.95 Å, 2 O at 1.99 to 2.12 Å and 1 Be at 2.32 Å."}, "G": {"r2SCAN_energy_eV": 0.69, "is": "Ag 0.6 Å from a site of Be, with a displaced Be atom 2.0 Å from it. Nearest to the guest are 2 O at 1.99 to 2.07 Å, 1 Be at 2.03 Å, 2 O at 2.31 to 2.38 Å and 2 Be at 2.40 to 2.44 Å."}, "H": {"r2SCAN_energy_eV": 0.99, "is": "Ag on a site of Be, with a displaced Be atom 3.4 Å from it. Nearest to the guest are 4 O at 2.04 to 2.34 Å and 1 Be at 2.12 Å."}, "I": {"r2SCAN_energy_eV": 1.37, "is": "Ag between the sites. Nearest to the guest are 3 Be at 2.05 to 2.11 Å, 3 O at 2.08 to 2.13 Å, 1 Be at 2.50 Å and 2 O at 2.50 to 2.56 Å."}, "J": {"r2SCAN_energy_eV": 1.46, "is": "Ag between the sites, with a displaced Be atom 2.1 Å from it. Nearest to the guest are 2 O at 2.02 to 2.04 Å, 4 Be at 2.07 to 2.46 Å and 2 O at 2.41 to 2.50 Å."}}, "hops": [{"hop": 1, "between": ["B", "A"], "largest_moves": "Be by 1.2 Å and Be by 0.9 Å", "r2SCAN_energies_along_it_eV": [0.26, 0.51, 0.47, 0.39, 0.0]}, {"hop": 2, "between": ["B", "H"], "largest_moves": "Be by 1.8 Å", "r2SCAN_energies_along_it_eV": [0.26, 0.59, 1.1, 1.24, 1.09, 0.99]}, {"hop": 3, "between": ["C", "H"], "largest_moves": "Be by 1.2 Å and Be by 1.0 Å", "r2SCAN_energies_along_it_eV": [0.47, 0.62, 0.9, 1.16, 0.99]}, {"hop": 4, "between": ["C", "F"], "largest_moves": "Be by 1.0 Å", "r2SCAN_energies_along_it_eV": [0.6, 0.71, 0.83, 0.74, 0.67]}, {"hop": 5, "between": ["I", "F"], "largest_moves": "Ag by 1.4 Å", "r2SCAN_energies_along_it_eV": [1.37, 1.43, 1.55, 1.36, 0.93, 0.67], "is_the_highest": true, "its_moments_or_occupations_change_on_the_way": true}, {"hop": 6, "between": ["I", "J"], "largest_moves": "Ag by 0.9 Å", "r2SCAN_energies_along_it_eV": [1.37, 1.44, 1.51, 1.46, 1.46]}, {"hop": 7, "between": ["B", "E"], "largest_moves": "Be by 1.4 Å", "r2SCAN_energies_along_it_eV": [0.26, 0.56, 0.87, 1.05, 1.55, 1.02, 1.0, 0.79, 0.61]}, {"hop": 8, "between": ["E", "E"], "largest_moves": "Be by 0.4 Å, O by 0.3 Å and O by 0.3 Å", "r2SCAN_energies_along_it_eV": [0.61, 0.65, 0.65, 0.65, 0.61]}], "a_sequence_of_hops_that_repeats": [1, 2, 3, 4, 5, 6, 6, 5, 4, 3, 2, 7, 8, 7, 1], "at_the_highest_saddle": "Nearest to the guest are 5 O at 2.02 to 2.51 Å, 3 Be at 2.04 to 2.15 Å and 2 Be at 2.35 to 2.47 Å."}, "r2SCAN_as_relaxed_by_sites_in_the_supercell_eV": {"144": 1.49, "432": 1.55, "144, for the larger cell's form and saddle": 1.49}, "structures": {"about": "The cells are the host's r²SCAN ones. The atoms are those within 4.5 Å of the guest, in Å from it, as r²SCAN relaxed them. The saddle needn't lie beside the lowest form.", "space_group": "P6_3mc (186)", "conventional_cell_ang": [[2.69, 0.0, 0.0], [-1.345, 2.33, 0.0], [0.0, 0.0, 4.37]], "supercell_ang": [[0.0, 13.979, 0.0], [-12.106, 6.99, 0.0], [0.0, 0.0, 17.479]], "lowest_form": ["Ag 0.00 0.00 0.00", "O -1.67 -0.96 -0.61", "Be 1.36 0.79 1.40", "O 1.80 -1.00 -0.66", "O 0.04 2.06 -0.66", "O 0.18 0.11 2.27", "O 0.07 0.04 -2.64", "Be -1.35 -0.78 -2.16", "Be -1.33 -2.34 0.07", "Be -2.69 0.02 0.07", "Be 1.48 -0.78 -2.18", "Be 0.06 1.68 -2.18", "Be 1.48 -2.34 0.07", "Be -1.29 2.45 0.07", "Be -1.27 -0.73 2.36", "Be 2.81 0.02 -0.07", "Be 1.42 2.43 -0.07", "Be 1.44 -0.89 2.53", "Be -0.05 1.70 2.53", "O 0.08 -3.07 -0.45", "O -2.62 1.61 -0.45", "O -1.26 -2.27 1.76", "O -2.59 0.05 1.76", "O 1.44 -2.30 1.78", "O -1.27 2.40 1.78", "O 2.73 0.09 1.83", "O 1.44 2.32 1.83", "O 2.82 1.63 -0.50", "Be 0.08 -3.07 -2.11", "Be -2.63 1.60 -2.11", "O -1.27 -2.33 -2.67", "O -2.66 0.07 -2.67", "Be 0.07 -3.07 2.29", "Be -2.63 1.60 2.29", "O 1.42 -2.34 -2.69", "O -1.32 2.40 -2.69", "Be 2.79 1.61 -2.16", "O 2.81 0.07 -2.68", "O 1.46 2.40 -2.68", "Be 2.90 1.68 2.43", "O -2.66 -3.15 -0.43", "O -4.06 -0.73 -0.43", "O 2.82 -3.16 -0.42", "O -1.33 4.02 -0.42", "Be 0.07 0.04 -4.28", "O -1.29 -0.74 4.01", "O 4.20 -0.72 -0.43", "O 1.47 4.00 -0.43", "O 1.48 -0.78 4.10", "O 0.06 1.68 4.10"], "highest_saddle": ["Ag 0.00 0.00 0.00", "O 1.10 0.19 1.68", "Be 1.09 0.35 -1.69", "Be -2.06 -0.01 -0.47", "O -0.06 1.39 -1.62", "Be -0.31 1.08 1.83", "O 1.01 -1.53 -1.31", "O -1.98 0.06 1.20", "Be -0.42 -2.23 -0.61", "Be 1.00 -1.42 1.76", "O -0.40 -2.21 1.11", "O -1.84 -1.51 -1.15", "Be -0.32 2.59 -0.66", "O -0.36 2.54 1.10", "Be -1.80 -1.45 1.68", "O 2.45 1.00 -1.28", "Be 2.41 0.99 1.72", "Be 2.32 -2.17 -0.61", "Be -0.45 1.11 -3.04", "O 2.29 -2.15 1.07", "Be 0.99 -1.52 -2.89", "O -3.14 0.93 -1.12", "O 1.07 0.14 -3.33", "Be 2.33 2.54 -0.61", "O -0.44 0.99 3.39", "Be -1.75 -1.39 -2.79", "O 2.33 2.50 1.06", "Be -3.17 0.95 1.67", "O 1.04 3.40 -1.12", "Be 3.68 0.17 -0.60", "O -1.73 0.18 -3.35", "Be 0.99 3.30 1.61", "O 0.96 -1.47 3.38", "O 3.67 0.18 1.06", "Be 1.00 0.17 3.76", "O -1.72 3.30 -1.14", "Be -3.15 -2.25 -0.57", "O -0.40 -3.75 -1.13", "O -3.13 -2.22 1.08", "Be -3.05 2.49 -0.58", "O -1.74 -1.41 3.31", "Be 2.52 1.05 -2.93", "O -0.40 -2.18 -3.35", "Be -1.73 3.28 1.61", "O 3.66 -1.38 -1.14", "Be -0.39 -3.74 1.62", "O -3.08 2.50 1.08", "Be 3.64 -1.37 1.60", "Be -1.77 0.17 3.83", "Be -3.08 0.95 -2.78", "O 2.41 1.01 3.39", "O -0.40 2.65 -3.50", "Be 0.96 3.32 -2.80", "Be -0.40 -2.20 3.85"]}, "warnings_in_any_run_including_those_set_aside": {"cutoff_below_recommended": "The cutoff of 420 eV is below the recommended 500 eV.", "lost_moment": "An atom or the cell lost its initial magnetic moment.", "changed_spin": "The magnetic moment of an atom or the cell changed by 0.1 Bohr magnetons between two SCF runs.", "neb_electronic_states": "The barrier may be based on energies from two different electronic states.", "neb_end_point": "The first end point is at least 0.005 eV higher than another geometry on the same side of the energy maximum, so the barrier from this end point is underestimated."}, "run_times": ["a first look at one charge, with several r²SCAN relaxations side by side, in our DFT code (145 atoms): 380 s on 16 vCPUs (AMD EPYC).", "a stretch of the search, which is many r²SCAN relaxations and elastic bands, in our DFT code, 8 runs (145 to 433 atoms): 1,124 to 7,528 s each on 16 vCPUs (AMD EPYC).", "r²SCAN single point, in our DFT code, 2 runs (145 atoms): 17 to 32 s each on 16 vCPUs (AMD EPYC).", "r²SCAN single point, at the higher cutoff and on the finer mesh, in our DFT code, 7 runs (433 atoms): 137 to 250 s each on 16 vCPUs (AMD EPYC).", "relaxations in r²SCAN and then in HSE06, in our DFT code (145 atoms): 207 s on 16 vCPUs (AMD EPYC).", "elastic bands in r²SCAN and then in HSE06, with their ends' relaxations, in our DFT code, 6 runs (145 atoms): 718 to 2,828 s each on 16 vCPUs (AMD EPYC).", "HSE06 single point, in our DFT code (145 atoms): 133 s on 16 vCPUs (AMD EPYC)."]}